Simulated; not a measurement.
{"formula": "Ag6Se2S", "space_group": "P4_2/mnm", "property": "spin–orbit splittings at the band edges", "method": {"name": "r²SCAN with spin–orbit coupling", "program": "dft", "known_error": "In our tests on 11 semiconductors with no atom heavier than tellurium, r²SCAN's split-off energies were typically 5% under the measured ones (in Carrier and Wei, arXiv:cond-mat/0403409), while its gaps are usually too narrow, and its spin splittings have had only one test against measurement (Sakano et al., arXiv:1205.3005)."}, "notes": ["The bands, and so the gap, were made self-consistent with spin–orbit coupling, with no atom moved.", "The crystal has an inversion, which with time reversal keeps every level twofold, so no band's spins are split.", "The remaining notes are on the crystal's structure and ground state.", "r²SCAN puts Cu's and Ag's filled d levels too high, so such a compound's gap is typically 0.6 to 1.1 eV too narrow, and can close."], "caution": "The crystal's structure or ground state is in some doubt; see the notes after the results.", "structure": {"cell": {"a": 5.789, "c": 12.507}, "sites": [["Ag", "4f", 0.3261, 0.3261, 0], ["Ag", "8j", 0.2684, 0.2684, 0.3795], ["Se", "4e", 0, 0, 0.2903], ["S", "2a", 0, 0, 0]], "relaxed_in": "r²SCAN", "starting_structure": "a calculated one from the Alexandria database"}, "values": {"r²SCAN_gap_without_the_coupling_eV": 0.42, "r²SCAN_gap_with_the_coupling_eV": 0.42, "valence_top_at": "A", "conduction_bottom_at": "Γ", "valence_spin_splitting_meV": 0, "valence_spin_splitting_coefficient_α_eV_Å": 0, "conduction_spin_splitting_meV": 0, "conduction_spin_splitting_coefficient_α_eV_Å": 0}, "ground_state": {"method": "r²SCAN", "program": "dft", "energy_above_hull_meV_per_atom": 92, "magnetic_order": "none"}, "notes_on_the_results": {"notes": ["Without the coupling, neither edge is a threefold level that lies clear of the other bands, so no split-off energy is given.", "The remaining notes are on the crystal's structure and ground state.", "Another structure of this formula, one from Alexandria in space group C2/c, lies 42 meV per atom below the crystal."]}, "run_times": {"this_property": ["r²SCAN+SOC single point with band energies (18 atoms, 75 k-points, with a search for the band edges over many further k-points): 29 s on 16 vCPUs (Intel Xeon)."]}}